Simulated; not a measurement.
{"formula": "LaIrAuSn2", "space_group": "P4/nmm", "property": "orbital make-up of the electronic states", "method": {"name": "r²SCAN, with Löwdin's projections of the states", "program": "our DFT code", "known_error": "In our tests on 61 crystals, our DFT code and VASP agreed within 0.05 eV on a centre and 1 point on a share nine times in ten, but another choice of orbitals often changes a share by 10 to 60% of itself, and typically moves a centre by 0.1 eV, or by 0.3 for an early metal's d and 0.7 for a metal's p."}, "notes": ["Our DFT code projects the states on free atoms' orbitals, made orthogonal by Löwdin's method, and our own script averages over energy, so counts and shares are approximate.", "A shell's centre is the mean energy of the middle 80% of its filled states, over all its element's atoms, and its marks are the means around their 10% and 90% points. Its count includes its share of the bonds, so a formally empty shell has one too.", "Energies are from the Fermi level, and states are counted down to −12 eV, or −17 for La 5d, Sn 5s and Sn 5p. A shell may have gaps between its marks, so its centre is a mean and needn't be a level. Weight in a distant band can pull a mark far out, and the centre too.", "Densities of states are of both spins, and are converged to about 5%, except beside narrow peaks and in dips. Those at the Fermi level are averaged over about 0.1 eV, so beside a steep edge they take in its tail.", "The rest of the states lies in shells that aren't named, such as most elements' outer s, or in no orbital, as between the atoms. Most metals' empty p shells aren't projected on, so their neighbours' counts and shares take in part of that weight.", "The d shell of La is wide enough to take in part of the neighbours' states, so its weight in the filled states and at the Fermi level can be too high.", "The f shell of La is empty in the free atom, so its count is mixed in from other states, and its weight in the filled states and at the Fermi level depends much on the projection.", "These states are calculated without spin–orbit coupling, which would split Au 5d, Ir 5d and Sn 5p."], "structure": {"origin_choice": 2, "cell": {"a": 4.638, "c": 10.765}, "sites": [["La", "2c", 0.25, 0.25, 0.2547], ["Ir", "2c", 0.25, 0.25, 0.6216], ["Au", "2a", 0.75, 0.25, 0], ["Sn", "2b", 0.75, 0.25, 0.5], ["Sn", "2c", 0.25, 0.25, 0.8595]], "relaxed_in": "r²SCAN", "starting_structure": "a calculated one from the Open Quantum Materials Database"}, "values": {"filled_shells": {"La 5d": {"electrons_per_atom": 2.1, "centre_eV": -2.32, "lower_mark_eV": -7.1, "upper_mark_eV": -0.3}, "La 4f": {"electrons_per_atom": 0.2, "centre_eV": -1.64, "lower_mark_eV": -4.9, "upper_mark_eV": -0.2}, "Ir 5d": {"electrons_per_atom": 8.2, "centre_eV": -2.52, "lower_mark_eV": -4.4, "upper_mark_eV": -1.0}, "Au 5d": {"electrons_per_atom": 9.6, "centre_eV": -4.87, "lower_mark_eV": -5.9, "upper_mark_eV": -3.5}, "Sn 5s": {"electrons_per_atom": 1.4, "centre_eV": -7.86, "lower_mark_eV": -9.6, "upper_mark_eV": -2.8}, "Sn 5p": {"electrons_per_atom": 2.8, "centre_eV": -3.21, "lower_mark_eV": -6.3, "upper_mark_eV": -0.6}}, "states_at_the_fermi_level_per_eV_per_atom": 0.49, "mean_states_per_eV_per_atom_in_ranges_from_the_fermi_level": {"−1.5 to 0 eV": 0.62, "−0.3 to 0 eV": 0.48, "0 to 0.3 eV": 0.47, "0 to 1.5 eV": 0.36}, "shares_at_the_fermi_level_percent": {"Sn 5p": 32, "La 5d": 28, "Ir 5d": 20, "La 4f": 5, "Au 5d": 4, "Sn 5s": 3, "the rest": 9}, "states_at_the_fermi_level_per_eV_per_atom_of_its_element": {"La 5d": 0.7, "La 4f": 0.11, "Ir 5d": 0.49, "Au 5d": 0.094, "Sn 5s": 0.035, "Sn 5p": 0.39}}, "ground_state": {"method": "r²SCAN", "program": "our DFT code", "energy_above_hull_meV_per_atom": 0, "magnetic_order": "none"}, "notes_on_the_results": {"notes": ["Within 1.5 eV of the Fermi level the density of states, per eV and atom and averaged over about 0.1 eV, is highest (0.73) at −0.90 eV. Within 1.5 eV of the Fermi level it is lowest (0.28) at +1.35 eV."]}, "run_times": {"this_property": ["Our DFT code, r²SCAN single point with density of states (10 atoms, 256 k-points, 1,176-point k-mesh for the density of states): 26 s on 16 vCPUs (AMD EPYC)."]}}